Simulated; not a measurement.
{"formula": "Li2CeMoF8", "space_group": "P-1", "property": "orbital make-up of the electronic states", "method": {"name": "r²SCAN+U (U = 1 eV on Ce and 2.7 eV on Mo), with Löwdin's projections of the states", "program": "dft", "known_error": "We haven't tested it with a U on an f shell, and without a U another choice of orbitals often changes a share by 10 to 60% of itself, and typically moves a centre by 0.1 eV, or by 0.3 for an early metal's d and 0.7 for a metal's p."}, "notes": ["The DFT code projects the states on free atoms' orbitals, made orthogonal by Löwdin's method, and our own script averages over energy, so counts and shares are approximate.", "A shell's centre is the mean energy of the middle 80% of its filled states, over all its element's atoms, and its marks are the means around their 10% and 90% points. Its count includes its share of the bonds, so a formally empty shell has one too.", "What a shell has below the lowest energy that is counted, as in the 2s bands of N, O and F, is left out, so its count can be short.", "Energies are from the valence-band top, and states are counted down to −12 eV. A shell may have gaps between its marks, so its centre is a mean and needn't be a level. Weight in a distant band can pull a mark far out, and the centre too.", "The U lowers the filled states of the shell that it acts on and raises the empty ones, so these figures depend on its size.", "The shares of the highest filled and the lowest empty state are means over any states that are degenerate with them. Those within 0.3 eV can differ, since a flatter band nearby can outweigh that state.", "The rest of the states lies in shells that aren't named, such as most elements' outer s, or in no orbital, as between the atoms. Most metals' empty p shells aren't projected on, so their neighbours' counts and shares take in part of that weight.", "The d shell of Ce is wide enough to take in part of the neighbours' states, so its weight in the filled states can be too high.", "These states are calculated without spin–orbit coupling, which would split Ce 4f.", "The remaining notes are on the crystal's structure and ground state.", "The gap in r²SCAN+U may be too narrow, but a U on Mo or W can also open a gap in a crystal that is really a metal.", "r²SCAN+U can choose the wrong magnetic order, or give one to a crystal that really has none."], "caution": "The crystal's structure or ground state is in some doubt; see the notes after the results.", "values": {"filled_shells": {"Ce 5d": {"electrons_per_atom": 0.9, "centre_eV": -6.04, "lower_mark_eV": -7.1, "upper_mark_eV": -4.7}, "Ce 4f": {"electrons_per_atom": 1.2, "centre_eV": -0.32, "lower_mark_eV": -4.3, "upper_mark_eV": 0.0}, "Mo 4d": {"electrons_per_atom": 3.8, "centre_eV": -3.67, "lower_mark_eV": -7.2, "upper_mark_eV": -1.4}, "F 2p": {"electrons_per_atom": 5.6, "centre_eV": -5.4, "lower_mark_eV": -6.9, "upper_mark_eV": -4.2}}, "shares_within_0.3_eV_of_the_valence_band_top_percent": {"Ce 4f": 99, "F 2p": 1}, "shares_within_0.3_eV_of_the_conduction_band_bottom_percent": {"Ce 4f": 97, "F 2p": 2, "the rest": 1}, "shares_of_the_highest_filled_state_percent": {"Ce 4f": 99, "F 2p": 1}, "shares_of_the_lowest_empty_state_percent": {"Ce 4f": 98, "F 2p": 1}}, "structure": {"cell": {"a": 4.154, "b": 5.002, "c": 7.409, "alpha": 83.96, "beta": 90.74, "gamma": 85.55}, "sites": [["Li", "2i", 0.4658, 0.461, 0.6944], ["Ce", "1a", 0, 0, 0], ["Mo", "1b", 0, 0, 0.5], ["F", "2i", 0.1538, 0.761, 0.7414], ["F", "2i", 0.1305, 0.7628, 0.2947], ["F", "2i", 0.355, 0.2669, 0.4877], ["F", "2i", 0.4296, 0.2567, 0.9398]], "relaxed_in": "r²SCAN+U (U = 1 eV on Ce and 2.7 eV on Mo)", "starting_structure": "a calculated one from the Alexandria database"}, "ground_state": {"method": "r²SCAN+U", "program": "dft", "energy_above_hull_meV_per_atom": 75, "magnetic_order": "antiferromagnetic"}, "notes_on_the_results": {"notes": ["The remaining notes are on the crystal's structure and ground state.", "The crystal's relaxation moved far from the starting structure.", "The electrons with a U may settle in several states, and this is the lowest that a search found in this cell."]}, "run_times": {"this_property": ["r²SCAN+U single point with density of states (24 atoms, 60 k-points, 616-point k-mesh for the density of states, spin-polarised): 3.2 min on 16 vCPUs (Intel Xeon)."]}}